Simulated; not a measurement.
{"title": "Selective deposition: MoO₂Cl₂ [dichlorodioxomolybdenum] on a layer of the inhibitor pyridine on amorphous SiO₂ with 4.1 OH per nm²", "layer": {"each_molecule_binds_by": "pyridine → pyridine*", "molecules_in_the_full_cell": 3, "molecules_per_nm2": 2.1, "note": "The layer is taken as given here, whether or not it would form and last at a process's temperature."}, "notation": "A star marks what is bound to the surface, and an inhibitor's group is written as its formula in square brackets.", "series": [{"series": "Selective deposition: MoO₂Cl₂ [dichlorodioxomolybdenum] on a layer of pyridine on each surface", "what_changes": "the surface"}, {"series": "Selective deposition: each precursor on a layer of pyridine on amorphous SiO₂ with 4.1 OH per nm²", "what_changes": "the precursor"}, {"series": "Selective deposition: MoO₂Cl₂ [dichlorodioxomolybdenum] on a layer of each inhibitor on amorphous SiO₂ with 4.1 OH per nm²", "what_changes": "the inhibitor"}], "method": {"slab": "The slab was cut from a glass that the learned potential PET-MAD-S 1.6 quenched from the melt, and that r²SCAN+rVV10 relaxed to zero stress. Its lower part is held, and the cut bonds there are capped with H or OH. That potential chose which silanols to condense, and annealed the top, and r²SCAN+rVV10 then chose among several forms. Learned potentials proposed the layer's packing. For this record DFT relaxed all but the 34 held atoms of the slab's 134 (Si₂₉C₁₅H₂₇N₃O₆₀), in a periodic cell of 12.05 by 12.04 Å at 91° (1.45 nm²) that is 27.5 Å high. Those atoms and that height are the full layer's.", "dft": "Plane-wave PAW DFT, with a cutoff of 540 eV (around which the plane waves fade out), the Γ point alone, Gaussian smearing of 0.01 eV and a dipole correction. Each gas is one molecule in a box, at the same cutoff. Structures were converged on r²SCAN+rVV10's own forces, to 0.05 eV/Å, or at worst 0.1, unless a doubt says otherwise, by our optimiser, in which a learned potential only chooses the next point. Each energy is then a single point with a search for lower electronic states, magnetic ones included. The values in HSE06-D3(BJ), optB88-vdW, rev-vdW-DF2 and ωB97M-V are such single points on r²SCAN+rVV10's structures, and not those methods' own minima or saddles.", "search": "The structures were proposed by the potential PET-MAD (PET-MAD-S 1.6, learned from r²SCAN without spin), with D3(BJ) added. For binding, the whole precursor was dropped on the layer from up to 32 starts, and the lowest were briefly annealed with the layer. A reaction's own start counts as bound too, unless the potential's way in to it has a hump that would hinder it. A lower start behind such a hump is noted, or listed as a reaction if it binds by over 1.8 eV. Each search's energies count from the lowest, in DFT, of a few forms of the layer alone, among them any lower one that it had itself made. These reactions were searched, unless a note says otherwise: up to three sorts with the face itself, at the roomiest places that the layer leaves, and the likeliest of a few sorts of attack on the inhibitor. For each, the precursor was lowered into the layer from up to 32 starts, held with its bonds half made, and annealed. The lowest structures were climbed to saddles, or scanned along those bonds. Where the top was low, the precursor was also drawn back out by stages, to look for a higher point on its way in. DFT then converged the best path's top and its products, but didn't follow the path between them. A saddle has a negative curvature in DFT along the reacting bonds, and may have soft unstable motions besides. Where none was reached, the top is a structure that springs held, without the springs' energy, which can lie above or below the true saddle. Where the way in has a top too, the values are for the one whose free energy at 500 K is estimated to be higher, and each rate takes whichever is higher by its own method and temperature. A second learned potential also annealed some of the best structures, and its structure is used where DFT found that clearly lower. A lower pose or path, or another reaction altogether, may exist.", "states": "All of these are r²SCAN+rVV10's, unless a key names another method. An atom's number is its place in the cell, and a bonded neighbour is any atom within about 1.3 times the sum of the covalent radii, which at a saddle can be a mere contact. Energies count from the surface before the step, with any arriving gas far away. A slab's gap and edges are those of the whole thin slab at its k-points, surface states and underside included, so they aren't the material's own. The dipole is the whole cell's, and is positive where its positive end is on top. The room above a site is the mean distance to the inhibitors' nearest heavy atom from points 1.5, 3 and 4.5 Å above it, each counted up to 6 Å. Positions are those of the precursor and the atoms that hold it, with the vacuum along +z.", "rates": "Rates are by transition-state theory, from each named method's energies on r²SCAN+rVV10's structures, with a value for each temperature. The spread is the range of the methods' logarithms. rev-vdW-DF2 and optB88-vdW are close kin, so their agreement shows little. Gases are ideal, with their translation, rigid rotation, symmetry number and spin. Estimated vibrations come from a rule of ours, which turns a gas's rigid motions into soft vibrations and is fitted to calculated ones, so their prefactors are only typical ones. On 919 calculated states, most of them outside that fit, it misses the free energy's thermal part by 12% on average (about 13-fold in a rate at 280 °C), and by far more with bulky ligands, so it's shifted to match a like calculated state where there is one. Every site is taken to cover 0.2 nm², to match the calculated one, to ignore its neighbours and to trap each molecule that strikes it while it's empty. Desorption follows from that by detailed balance. “At once” marks a constant over kT/h, about 10¹³ s⁻¹, where this theory fails and no spread is given. A reaction's rate is how fast an unreacted site is converted for good, if that were its only reaction. A product can fall back until its by-product leaves, or until a further step uses it up, which is assumed to take a second. Only the time that a site spends unreacted is counted, so a rate can exceed that step's. The rate includes the wait for a molecule, so it can't exceed the collisions, and methods that all reach that limit may still differ on the barrier. Tunnelling, other conformers and a weakly bound molecule's free gliding are left out, so the spread isn't the whole error. These are single steps on an ideal face, and not rates of growth."}, "known_errors": ["This method's transition states missed our check against measurements: r²SCAN+rVV10 put 18 of 19, mostly of small molecules on silicon and metals, lower against the gas than experiments do, and was off by 0.38 eV on average (76% of their mean size, or 3.7 decades in a rate at 250 °C), and rev-vdW-DF2 by 0.30 eV (59%). A second check judged r²SCAN+rVV10's mean errors by pass marks that we fixed beforehand. Its measurements are mostly of small molecules, and its desorptions mostly of weakly bound ones, near 200 K. The 55 free-energy barriers to desorption from metals were 22% off, mostly too high, which passes, but is no better than guessing one value for all (rev-vdW-DF2 was 30% off, mostly too low, and misses). Without Au and Ag r²SCAN+rVV10's error is 32%, which would miss. The 31 on bare oxides and graphite were 18% off, which passes (rev-vdW-DF2 was 29% off, and misses). The 20 prefactors of desorption were 1.5 decades off, mostly too high, which only just passes, but is no better than guessing one value for all. The 16 free-energy barriers to a first reaction on metals were 26% off, mostly too low, which misses (rev-vdW-DF2 was 26% off, mostly too low, and misses). The 14 free-energy barriers to a layer's decomposition on metals were 51% off, mostly too high, which misses, and is no better than guessing one value for all (rev-vdW-DF2 was 50% off, and misses). The worst was four times too high, in a perfect layer that left its fragments no free site, and 3 more layers gave no value. The 10 chances that a precursor reacts at a collision were 4.2 decades off, too high in 8, which misses, and is no better than guessing one value for all (rev-vdW-DF2 was 4.0 decades off, too high in 8, and misses). About half of those references are our estimates from the dose that saturates a face, whereas the calculation is for its best site. The 12 chances that H₂ or CH₄ reacts at a collision with a metal were 1.6 decades off, too high in 12, which passes (rev-vdW-DF2 was 1.0 decades off, too high in 10, and passes). The 43 full layers' densities were 27% off, which misses. On metals the outcome was right for 42 of 43 molecules that react on heating, and 18 of 27 that leave whole, which misses. Another 5 of its slowest cases hadn't ended. No rate was checked for a precursor of Mo, Ru or Hf, on a native oxide, or for any precursor on a layer.", "The layer is one packing in a small periodic cell, on an ideal slab, and a missing molecule repeats in every cell. A real layer has a range of gaps, and boundaries and dirt, and can spread aside to make room. A co-reactant can also change it, as by hydrolysing a silane's remaining ligands. So these numbers don't say whether a real film grows. No barrier in a layer has been checked against a measurement.", "Forty cases on layers were searched again, from another seed and with twice the effort. In r²SCAN+rVV10, 76 bound states moved by 0.06 eV on average (5% of the binding), and three were lower by 0.2 to 0.9 eV. 126 reactions' tops moved by 0.15 eV (13% of their mean distance from the gas's level): 12 were lower by 0.2 to 1.3 eV, and 14 higher by 0.2 to 1.0. So the fastest rate at 250 °C moved over a hundredfold on 17 of 75 faces. Both searches share their potentials and their rules for sites, and can miss the same path.", "Outside the rates, energies are electronic ones, extrapolated to no smearing, with no zero-point, thermal or entropy terms and no spin–orbit coupling. They hold for this slab and coverage, and the slab's size wasn't varied for this case.", "These are calculated steps on ideal slabs, and no forecast of whether or where a film grows, even where the methods agree. A rule that we built on such steps called 22 of 50 published cases of selective deposition rightly (44%), where always saying “no selectivity” gets 25.", "The SiO₂ slab isn't in its lowest form. The values here count from the slab as it was prepared, unless they say otherwise."], "doubts": ["This is one patch of 1.5 nm² of one glass, whose sites differ from each other and from other patches'. It has strained small rings, and hollows about 5 Å deep."], "on_the_full_layer": {"the_layer_alone": {"room_above_the_roomiest_site_Å": 4.4, "gap_eV": {"r²SCAN+rVV10": 4.62, "HSE06-D3(BJ)": 5.42}, "band_edges_from_the_vacuum_eV": {"r²SCAN+rVV10": {"highest_filled": -6.41, "lowest_empty": -1.79}, "HSE06-D3(BJ)": {"highest_filled": -6.82, "lowest_empty": -1.4}}, "dipole_e_Å": 0.52}, "binding": {"value": {"quantity": "adsorption energy of the whole precursor, which is negative where it binds", "eV": {"r²SCAN+rVV10": -1.15, "HSE06-D3(BJ)": -1.18, "optB88-vdW": -1.17, "rev-vdW-DF2": -0.97, "ωB97M-V": -1.15}, "agreement": "The slab's 5 methods with dispersion agree on the sign, and span 0.21 eV, or 18% of r²SCAN+rVV10's value."}, "held_by": "bonding of its Mo to an inhibitor's N and hydrogen bonding of its O to the face's H", "shortest_distances_Å": {"its O to the face's H": 1.82, "its Mo to an inhibitor's N": 2.31}, "height_of_its_Mo_above_the_undisturbed_layer's_highest_heavy_atom_Å": -0.5, "bader_charge_of_the_bound_molecule_e": -0.17}, "reactions": [{"sort": "exchange of its Cl with the face's O–H", "equation": "O–H* + MoO₂Cl₂ → O–MoO₂Cl* + HCl"}], "not_searched": ["No attack on the inhibitor was searched, since none of the usual sorts suits it and this precursor."], "rates": {"celsius": [250, 400, 550], "gas_pressure_Pa": 10, "log10_collisions_with_a_site_per_second": [4.2, 4.2, 4.1], "the_whole_molecule": {"vibrations": "estimated", "entropy_of_adsorption_J_per_mol_K_at_400_C_and_1_bar": -179, "desorption": {"log10_prefactor_per_second_at_400_C": 17.3, "arrhenius_activation_energy_eV_at_400_C": {"r²SCAN+rVV10": 1.0, "rev-vdW-DF2": 0.82, "optB88-vdW": 1.02, "HSE06-D3(BJ)": 1.03, "ωB97M-V": 1.01}, "log10_rate_constant_per_second": {"r²SCAN+rVV10": [7.6, 9.8, 11.1], "rev-vdW-DF2": [9.4, 11.2, 12.3], "optB88-vdW": [7.4, 9.6, 11.0], "HSE06-D3(BJ)": [7.3, 9.6, 11.0], "ωB97M-V": [7.6, 9.8, 11.1], "spread": [2.1, 1.6, 1.3]}}, "log10_share_of_sites_taken_if_it_did_not_react": {"r²SCAN+rVV10": [-3.4, -5.6, -7.0], "rev-vdW-DF2": [-5.2, -7.0, -8.1], "optB88-vdW": [-3.2, -5.5, -6.9], "HSE06-D3(BJ)": [-3.1, -5.4, -6.9], "ωB97M-V": [-3.3, -5.6, -7.0], "spread": [2.1, 1.6, 1.2]}}, "reactions": [{"equation": "O–H* + MoO₂Cl₂ → O–MoO₂Cl* + HCl"}]}}, "on_the_layer_with_one_molecule_missing": {"the_layer_alone": {"room_above_the_roomiest_site_Å": 5.3, "gap_eV": {"r²SCAN+rVV10": 4.42, "HSE06-D3(BJ)": 5.22}, "band_edges_from_the_vacuum_eV": {"r²SCAN+rVV10": {"highest_filled": -6.71, "lowest_empty": -2.29}, "HSE06-D3(BJ)": {"highest_filled": -7.11, "lowest_empty": -1.89}}, "dipole_e_Å": 0.19}, "binding": {"value": {"quantity": "adsorption energy of the whole precursor, which is negative where it binds", "eV": {"r²SCAN+rVV10": -1.1, "HSE06-D3(BJ)": -1.16, "optB88-vdW": -1.21, "rev-vdW-DF2": -0.97, "ωB97M-V": -1.1}, "agreement": "The slab's 5 methods with dispersion agree on the sign, and span 0.24 eV, or 22% of r²SCAN+rVV10's value."}, "held_by": "bonding of its Mo to an inhibitor's N and hydrogen bonding of its O to the face's H", "shortest_distances_Å": {"its O to the face's H": 1.76, "its Mo to an inhibitor's N": 2.27}, "height_of_its_Mo_above_the_undisturbed_layer's_highest_heavy_atom_Å": -1.1, "bader_charge_of_the_bound_molecule_e": -0.16}, "reactions": [{"sort": "exchange of its Cl with the face's O–H", "equation": "O–H* + MoO₂Cl₂ → O–MoO₂Cl* + HCl", "outcome": "DFT converged a saddle, which in the learned potential leads from the whole precursor to the products. On the way in between the inhibitors, the potential found no hump that lay above both its own top of the reaction and a level 1.1 eV under the gas.", "values": [{"quantity": "energy of the saddle, from the layer and the gas apart", "eV": {"r²SCAN+rVV10": -0.21, "HSE06-D3(BJ)": -0.27, "optB88-vdW": -0.25, "rev-vdW-DF2": -0.05, "ωB97M-V": -0.15}, "agreement": "The slab's 5 methods with dispersion agree on the sign, and span 0.22 eV, or 105% of r²SCAN+rVV10's value."}, {"quantity": "barrier, from the bound precursor to the saddle", "eV": {"r²SCAN+rVV10": 0.88, "HSE06-D3(BJ)": 0.89, "optB88-vdW": 0.95, "rev-vdW-DF2": 0.93, "ωB97M-V": 0.95}, "agreement": "The slab's 5 methods with dispersion span 0.07 eV, or 8% of r²SCAN+rVV10's value."}, {"quantity": "reaction energy with all the products on the surface, from the layer and the gas apart", "eV": {"r²SCAN+rVV10": -0.32, "HSE06-D3(BJ)": -0.43, "optB88-vdW": -0.44, "rev-vdW-DF2": -0.2, "ωB97M-V": -0.37}, "agreement": "The slab's 5 methods with dispersion agree on the sign, and span 0.24 eV, or 75% of r²SCAN+rVV10's value."}, {"quantity": "reaction energy with its last product in the gas, from the layer and the gas apart", "eV": {"r²SCAN+rVV10": -0.02, "HSE06-D3(BJ)": -0.14, "optB88-vdW": -0.07, "rev-vdW-DF2": 0.06, "ωB97M-V": -0.06}, "agreement": "The slab's 5 methods with dispersion disagree on the sign, and span 0.20 eV."}], "states": [{"state": "the reaction's top", "energy_eV": -0.21, "lengths_Å": {"H95–Cl128": 1.46, "Mo124–O94": 2.03, "O94–H95": 1.31, "Mo124–Cl128": 2.91}, "height_of_its_Mo_above_the_undisturbed_layer's_highest_heavy_atom_Å": -1.9, "bonded_neighbours_Å": {"O94": "Si72 1.64, Mo124 2.03", "H95": "Cl128 1.46", "Mo124": "O125 1.67, O126 1.68, O94 2.03, O90 2.44, Cl127 2.29, Cl128 2.91", "Cl128": "H95 1.46, Mo124 2.91"}, "bader_charges_e": {"O94": -1.42, "H95": 0.51, "Mo124": 2.59, "Cl128": -0.56}, "gap_eV": {"r²SCAN+rVV10": 3.19, "HSE06-D3(BJ)": 4.02}, "dipole_e_Å": -0.53}, {"state": "the products on the surface", "energy_eV": -0.32, "lengths_Å": {"H95–Cl128": 1.3, "Mo124–O94": 1.94, "O94–H95": 1.84, "Mo124–Cl128": 3.73}, "height_of_its_Mo_above_the_undisturbed_layer's_highest_heavy_atom_Å": -2.0, "bonded_neighbours_Å": {"O94": "Si72 1.64, Mo124 1.94", "H95": "Cl128 1.30", "Mo124": "O125 1.68, O126 1.68, O94 1.94, O90 2.46, Cl127 2.29", "Cl128": "H95 1.30"}, "bader_charges_e": {"O94": -1.41, "H95": 0.36, "Mo124": 2.6, "Cl128": -0.38}, "gap_eV": {"r²SCAN+rVV10": 3.33, "HSE06-D3(BJ)": 4.14}, "dipole_e_Å": -0.48}, {"state": "the surface without what leaves", "energy_eV": -0.02, "lengths_Å": {"Mo124–O94": 1.89}, "height_of_its_Mo_above_the_undisturbed_layer's_highest_heavy_atom_Å": -1.9, "bonded_neighbours_Å": {"O94": "Si72 1.63, Mo124 1.89", "Mo124": "O125 1.68, O126 1.69, O94 1.89, Cl127 2.28"}, "bader_charges_e": {"O94": -1.38, "Mo124": 2.6}, "gap_eV": {"r²SCAN+rVV10": 3.52, "HSE06-D3(BJ)": 4.31}, "dipole_e_Å": -0.38}], "positions_Å": {"the reaction's top": "Si72 8.36 6.41 14.67; O90 7.06 10.26 14.83; O94 7.29 7.48 15.30; H95 6.00 7.39 15.49; Mo124 7.44 8.85 16.79; O125 7.51 7.80 18.09; O126 9.03 9.36 16.61; Cl127 6.35 10.62 17.75; Cl128 4.79 7.82 16.16"}}], "not_searched": ["No attack on the inhibitor was searched, since none of the usual sorts suits it and this precursor."], "rates": {"celsius": [250, 400, 550], "gas_pressure_Pa": 10, "log10_collisions_with_a_site_per_second": [4.2, 4.2, 4.1], "the_whole_molecule": {"vibrations": "estimated", "entropy_of_adsorption_J_per_mol_K_at_400_C_and_1_bar": -179, "desorption": {"log10_prefactor_per_second_at_400_C": 17.3, "arrhenius_activation_energy_eV_at_400_C": {"r²SCAN+rVV10": 0.95, "rev-vdW-DF2": 0.83, "optB88-vdW": 1.06, "HSE06-D3(BJ)": 1.01, "ωB97M-V": 0.95}, "log10_rate_constant_per_second": {"r²SCAN+rVV10": [8.1, 10.2, 11.5], "rev-vdW-DF2": [9.3, 11.1, 12.2], "optB88-vdW": [7.0, 9.4, 10.8], "HSE06-D3(BJ)": [7.5, 9.7, 11.1], "ωB97M-V": [8.1, 10.2, 11.5], "spread": [2.3, 1.7, 1.4]}}, "log10_share_of_sites_taken_if_it_did_not_react": {"r²SCAN+rVV10": [-3.9, -6.0, -7.3], "rev-vdW-DF2": [-5.1, -6.9, -8.1], "optB88-vdW": [-2.8, -5.2, -6.7], "HSE06-D3(BJ)": [-3.3, -5.6, -7.0], "ωB97M-V": [-3.9, -6.0, -7.3], "spread": [2.3, 1.7, 1.4]}}, "reactions": [{"equation": "O–H* + MoO₂Cl₂ → O–MoO₂Cl* + HCl", "vibrations": "estimated", "over_its_transition_state_from_the_bound_molecule": {"log10_prefactor_per_second_at_400_C": 13.2, "arrhenius_activation_energy_eV_at_400_C": {"r²SCAN+rVV10": 0.89, "rev-vdW-DF2": 0.93, "optB88-vdW": 0.96, "HSE06-D3(BJ)": 0.89, "ωB97M-V": 0.95}, "log10_rate_constant_per_second": {"r²SCAN+rVV10": [4.7, 6.6, 7.8], "rev-vdW-DF2": [4.3, 6.2, 7.5], "optB88-vdW": [4.0, 6.1, 7.4], "HSE06-D3(BJ)": [4.7, 6.6, 7.8], "ωB97M-V": [4.1, 6.1, 7.4], "spread": [0.7, 0.5, 0.4]}}, "log10_reverse_rate_constant_per_second": {"r²SCAN+rVV10": [11.8, 12.1, 12.3], "rev-vdW-DF2": [11.3, 11.7, 12.0], "optB88-vdW": [11.0, 11.5, 11.8], "HSE06-D3(BJ)": [11.2, 11.6, 11.9], "ωB97M-V": [10.7, 11.2, 11.6], "spread": [1.1, 0.9, 0.7]}, "desorption_of_its_by_product": "at once", "log10_chance_that_a_colliding_molecule_reacts_before_it_leaves": {"r²SCAN+rVV10": [-3.4, -3.6, -3.7], "rev-vdW-DF2": [-5.0, -4.8, -4.7], "optB88-vdW": [-3.0, -3.3, -3.4], "HSE06-D3(BJ)": [-2.8, -3.2, -3.3], "ωB97M-V": [-4.0, -4.1, -4.0], "spread": [2.2, 1.6, 1.4]}, "log10_rate_per_site_per_second": {"r²SCAN+rVV10": [0.8, 0.5, 0.4], "rev-vdW-DF2": [-0.8, -0.7, -0.6], "optB88-vdW": [1.2, 0.9, 0.7], "HSE06-D3(BJ)": [1.4, 1.0, 0.8], "ωB97M-V": [0.2, 0.1, 0.1], "spread": [2.2, 1.7, 1.4]}}]}}, "run_times": ["annealing of the layer with the learned potential PET-MAD and D3(BJ), 2 runs (123 to 134 atoms): 385 to 439 s each on 16 vCPUs (AMD EPYC).", "search for the precursor's poses on the layer with the learned potential PET-MAD and D3(BJ), 2 runs (128 to 139 atoms): 790 to 910 s each on 16 vCPUs (AMD EPYC).", "search for the precursor's reaction in the layer with the learned potential PET-MAD and D3(BJ), 2 runs (128 to 139 atoms): 2,382 to 2,971 s each on 16 vCPUs (AMD EPYC).", "r²SCAN+rVV10 relaxation of a molecule in the DFT code, with the learned potential PET-MAD choosing the steps, 2 runs (2 to 5 atoms): 15 to 22 s each on 8 vCPUs (AMD EPYC).", "r²SCAN+rVV10 single point of a molecule in the DFT code, with a search for lower electronic states, 2 runs (2 to 5 atoms): 16 to 33 s each on 8 vCPUs (AMD EPYC).", "r²SCAN+rVV10 relaxation, with the learned potential PET-MAD choosing the steps, 15 runs (123 to 139 atoms): 30 to 123 s each on 16 vCPUs (AMD EPYC, Intel Xeon).", "anneals by molecular dynamics, and relaxations with a learned potential, and not DFT, 4 runs (128 to 139 atoms): 48 to 157 s each on one shared H100.", "r²SCAN+rVV10 single point, with a search for lower electronic states, 10 runs (123 to 139 atoms): 90 to 198 s each on 16 vCPUs (AMD EPYC, Intel Xeon).", "r²SCAN+rVV10 search for a saddle in the DFT code, with the learned potential PET-MAD choosing the steps, 3 runs (128 to 139 atoms): 71 to 385 s each on 16 vCPUs (AMD EPYC, Intel Xeon).", "rev-vdW-DF2 single point, with a search for lower electronic states, 2 runs (123 to 134 atoms): 58 to 75 s each on 16 vCPUs (AMD EPYC, Intel Xeon).", "optB88-vdW single point, with a search for lower electronic states, 2 runs (123 to 134 atoms): 50 to 58 s each on 16 vCPUs (AMD EPYC).", "HSE06-D3(BJ) single point, with a search for lower electronic states, 2 runs (123 to 134 atoms): 14 to 20 s each on one H200.", "ωB97M-V single point, with a search for lower electronic states, 2 runs (123 to 134 atoms): 26 to 31 s each on one H200.", "rev-vdW-DF2 single point of a molecule in the DFT code, with a search for lower electronic states, 2 runs (2 to 5 atoms): 15 to 16 s each on 8 vCPUs (AMD EPYC).", "optB88-vdW single point of a molecule in the DFT code, with a search for lower electronic states, 2 runs (2 to 5 atoms): 11 to 15 s each on 8 vCPUs (AMD EPYC).", "HSE06-D3(BJ) single point of a molecule in the DFT code, with a search for lower electronic states, 2 runs (2 to 5 atoms): 14 to 23 s each on 8 vCPUs (AMD EPYC).", "ωB97M-V single point of a molecule in the DFT code, with a search for lower electronic states, 2 runs (2 to 5 atoms): 35 to 38 s each on 8 vCPUs (AMD EPYC).", "rev-vdW-DF2 single points on 4 structures in the DFT code, with a search for lower electronic states, 2 runs (128 to 139 atoms): 234 to 294 s each on 16 vCPUs (AMD EPYC).", "optB88-vdW single points on 4 structures in the DFT code, with a search for lower electronic states, 2 runs (128 to 139 atoms): 244 to 255 s each on 16 vCPUs (AMD EPYC).", "HSE06-D3(BJ) single points on 4 structures in the DFT code, with a search for lower electronic states, 2 runs (128 to 139 atoms): 67 to 68 s each on one H200.", "ωB97M-V single points on 4 structures in the DFT code, with a search for lower electronic states, 2 runs (128 to 139 atoms): 128 to 168 s each on one H200."]}